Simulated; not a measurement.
{"formula": "NaBiSeS", "space_group": "R3m", "property": "band gap under pressure", "method": {"name": "r²SCAN+rVV10, from cells of slightly less and more volume with the shape and atoms relaxed, at 0 K", "program": "dft", "known_error": "In our tests of r²SCAN on nine mostly stiff crystals without moments, the gap's dE/d ln V was on average 1.0 eV from the measured one and its dE/dP 7 meV per GPa, though a soft crystal's error per GPa can be many times that."}, "notes": ["The slopes leave out spin–orbit coupling, which can change them.", "The remaining notes are on the crystal's structure and ground state.", "Without spin–orbit coupling, the gap in r²SCAN+rVV10 of a compound of Pb, Bi or Po can be far wider than the real one, as it is in PbTe and Bi₂Te₃.", "With spin–orbit coupling a gap in r²SCAN+rVV10 is usually too narrow, so it needn't be nearer the real one than the gap without."], "caution": "Some of these results are doubtful; see the notes after them.", "values": {"gap_slope_with_pressure_meV_per_GPa": 17.1, "gap_slope_with_log_volume_eV": -0.73, "least_direct_gap_slope_with_log_volume_eV": 0.78, "hydrostatic_bulk_modulus_GPa": 42.8}, "structure": {"cell": {"a": 4.1, "c": 20.529}, "sites": [["Na", "3a", 0, 0, 0], ["Bi", "3a", 0, 0, 0.4922], ["Se", "3a", 0, 0, 0.2425], ["S", "3a", 0, 0, 0.7479]], "relaxed_in": "r²SCAN+rVV10", "starting_structure": "a calculated one from the Open Quantum Materials Database"}, "ground_state": {"method": "r²SCAN+rVV10", "program": "dft", "energy_above_hull_meV_per_atom": 3, "band_gap_eV": 1.65, "band_gap_with_spin_orbit_eV": 1.03, "magnetic_order": "none"}, "notes_on_the_results": {"notes": ["With 2% less and more volume (steps of 0.02 in ln V), and the shape and atoms relaxed, the pressure changes by +0.90 and −0.82 GPa, which is a bulk modulus of 42.8 GPa. Each 1% of volume changes a by 0.26% and c by 0.49%.", "The r²SCAN+rVV10 gap changes by +12 meV when squeezed and by −17 meV when stretched, so dE/d ln V is −0.73 eV and dE/dP is 17.1 meV per GPa.", "The least direct gap changes by −17 meV when squeezed and by +14 meV when stretched, so its dE/d ln V is 0.78 eV and its dE/dP is −18.1 meV per GPa.", "A slope of under 1 eV in the volume is within the method's error, so even its sign is unsure."]}, "run_times": {"this_property": ["r²SCAN+rVV10 relaxation in a fixed cell, 5 runs (4 atoms, 400 k-points): from 18 s (1 step) to 37 s (5 steps) on 4 vCPUs (Intel Xeon), summing to 2.1 min.", "r²SCAN+rVV10 single point with band energies, 3 runs (4 atoms, 108 k-points, bands at 41 k-points): 12 s each on 4 vCPUs (Intel Xeon), summing to 36 s.", "Together these used 11 vCPU-minutes."]}}